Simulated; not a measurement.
{"formula": "SrLaAgS3", "space_group": "Pnma", "property": "band gap", "method": {"name": "HSE06, without phonons or spin–orbit coupling, but for the values that name the coupling", "program": "dft", "known_error": "In our tests on 80 compounds of Cu or Ag, HSE06 missed the measured gap by 0.35 eV on average, and was usually too narrow."}, "values": {"band_gap_eV": 2.44, "gap_type": "direct", "valence_top_at": "Γ", "conduction_bottom_at": "Γ", "least_direct_gap_eV": 2.44, "band_gap_with_spin_orbit_eV": 2.43}, "structure": {"cell": {"a": 13.469, "b": 4.126, "c": 10.883}, "sites": [["Ag", "4c", 0.0014, 0.25, 0.0878], ["Sr", "4c", 0.2717, 0.25, 0.5395], ["La", "4c", 0.4837, 0.25, 0.827], ["S", "4c", 0.1161, 0.25, 0.8832], ["S", "4c", 0.1465, 0.25, 0.2379], ["S", "4c", 0.3907, 0.25, 0.0645]], "relaxed_in": "r²SCAN+rVV10", "starting_structure": "a calculated one from the Open Quantum Materials Database"}, "ground_state": {"method": "r²SCAN+rVV10", "program": "dft", "energy_above_hull_meV_per_atom": 70, "band_gap_eV": 1.92, "magnetic_order": "none"}, "notes_on_the_results": {"notes": ["The gap with spin–orbit coupling is HSE06's, less the 0.01 eV that the coupling takes from the gap in r²SCAN on this structure."]}, "run_times": {"this_property": ["HSE06 single point with band energies (24 atoms, 24 k-points, bands at 2 k-points): 21 s on 32 vCPUs (AMD EPYC).", "r²SCAN single point (24 atoms, 20 k-points): 8 s on 4 vCPUs (AMD EPYC).", "r²SCAN single point (24 atoms, 72 k-points): 7 s on 16 vCPUs (AMD EPYC).", "r²SCAN single point with band energies (24 atoms, 20 k-points, bands at 36 k-points): 9 s on 16 vCPUs (AMD EPYC).", "r²SCAN single point with band energies (24 atoms, 20 k-points, bands at 9 k-points): 13 s on 4 vCPUs (AMD EPYC).", "r²SCAN+SOC single point with band energies (24 atoms, 20 k-points, with a search for the band edges over many further k-points): 20 s on 16 vCPUs (AMD EPYC).", "Together these used 22 vCPU-minutes.", "Of these, the runs added for a study of the band edges with spin–orbit coupling (methods run: r²SCAN, r²SCAN+SOC) used 11 vCPU-minutes.", "A calculation may also rest on runs that weren't added for it."]}}